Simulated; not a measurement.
{"formula": "Sr2PdPt4Sn3", "space_group": "P-4m2", "property": "plasma frequency and Fermi velocity", "method": {"name": "r²SCAN", "program": "The DFT code and BoltzTraP2 26.3.1", "known_error": "In our tests on 28 metals, its plasma frequencies missed the measured ones by 13% in the median and were mostly too high, most of all in the magnets Fe and FeSn, at 1.7 and 2.6 times the measured."}, "notes": ["BoltzTraP2 interpolated the bands from 594 irreducible k-points. The sums over the Fermi surface are at 300 K, without spin–orbit coupling. The plasma frequency is Drude's, unscreened. All electrons are taken to have one mean free path λ, which isn't calculated. Correlations that make electrons heavier are left out."], "values": {"plasma_frequency_eV": 4.28, "rms_fermi_velocity_1e5_m_per_s": 5.61, "resistivity_times_mean_free_path_1e-16_ohm_m2": 15.5, "lowest_plasma_frequency_eV": 3.4, "highest_plasma_frequency_eV": 4.66, "resistivity_times_mean_free_path_along_best_axis_1e-16_ohm_m2": 13.0, "resistivity_times_mean_free_path_along_worst_axis_1e-16_ohm_m2": 25.5}, "structure": {"cell": {"a": 4.405, "c": 11.43}, "sites": [["Sr", "2g", 0, 0.5, 0.239], ["Pd", "1a", 0, 0, 0], ["Pt", "1c", 0.5, 0.5, 0.5], ["Pt", "1d", 0, 0, 0.5], ["Pt", "2g", 0, 0.5, 0.8587], ["Sn", "1b", 0.5, 0.5, 0], ["Sn", "2g", 0, 0.5, 0.6304]], "relaxed_in": "r²SCAN", "starting_structure": "a calculated one from the Alexandria database"}, "ground_state": {"method": "r²SCAN", "program": "dft", "energy_above_hull_meV_per_atom": 65, "magnetic_order": "none"}, "notes_on_the_results": {"notes": ["The plasma frequency is 4.66 eV in the ab plane and 3.40 along c, with a root mean square of 4.28. On their own k-mesh, these sums have 0.49 states per eV and atom at the Fermi level.", "The resistivity times λ is 13.0 × 10⁻¹⁶ Ω m² in the ab plane and 25.5 along c, with a harmonic mean of 15.5."]}, "run_times": {"this_property": ["r²SCAN single point with band energies (10 atoms, 196 k-points, bands at 45 k-points): 32 s on 4 vCPUs (AMD EPYC).", "r²SCAN single point with band energies, 6 runs (10 atoms, 196 k-points): from 19 s (bands at 105 k-points) to 36 s (bands at 320 k-points) on 16 vCPUs (AMD EPYC), summing to 2.7 min.", "BoltzTraP2, band interpolation and Boltzmann transport, 4 runs (10 atoms, 9 bands): from 4 s (45 irreducible k-points) to 7 s (594 irreducible k-points) on 4 vCPUs (AMD EPYC), summing to 22 s.", "Together these used 47 vCPU-minutes."]}}